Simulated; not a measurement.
{"formula": "Pt2IrTe6", "space_group": "C2/m", "property": "electric field gradients and quadrupole couplings", "method": {"name": "r²SCAN+rVV10", "program": "dft", "known_error": "These runs use's own PAW data, which differ from the ground state's."}, "notes": ["The gradients are for atoms at rest. Vzz is the tensor's principal value of largest size. A coupling is the size of eQVzz/h, for the isotope's tabulated quadrupole moment Q (Stone, IAEA, INDC(NDS)-0833, 2021). A site's number counts its element's sites in the structure's order.", "Spin–orbit coupling is left out, which can move the gradients at and beside Pt, Ir and Te. In our tests it moved some heavy elements' by next to nothing, and Bi's in Bi₂Se₃ by over half.", "We haven't compared a gradient at Pt with measurement, so the known error doesn't cover it."], "caution": "Some of these results are doubtful; see the notes after them.", "structure": {"cell": {"a": 12.007, "b": 3.968, "c": 10.983, "beta": 112.68}, "sites": [["Pt", "4i", 0.3334, 0, 0.6665], ["Ir", "2a", 0, 0, 0], ["Te", "4i", 0.005, 0, 0.2427], ["Te", "4i", 0.3283, 0, 0.4192], ["Te", "4i", 0.3409, 0, 0.9142]], "relaxed_in": "r²SCAN+rVV10", "starting_structure": "a calculated one from the Alexandria database"}, "values": {"sites": {"Pt": {"Vzz_1e21_V_per_m2": 8.49, "asymmetry": 0.12}, "Ir": {"Vzz_1e21_V_per_m2": 11.8, "asymmetry": 0.07, "Vzz_axis": "at 61° to its shortest bond (to Te)", "isotope": "191Ir", "quadrupole_coupling_size_MHz": 233, "highest_NQR_line_MHz": 117}, "Te1": {"Vzz_1e21_V_per_m2": -18.8, "asymmetry": 0.0}, "Te2": {"Vzz_1e21_V_per_m2": -4.02, "asymmetry": 0.21}, "Te3": {"Vzz_1e21_V_per_m2": 17.7, "asymmetry": 0.25}}}, "ground_state": {"method": "r²SCAN+rVV10", "program": "dft", "energy_above_hull_meV_per_atom": 57, "magnetic_order": "none"}, "notes_on_the_results": {"notes": ["By Löwdin's projections in the DFT code, Ir's d orbitals hold 8.11 electrons, and dxy + dx²−y² − (dxz + dyz)/2 − dz² is +0.02, with z along the axis of Vzz. These counts move charge from anions to cations, so they compare only between sites with like neighbours, and to about 0.03 electron. A positive imbalance makes Vzz more positive, but uneven p orbitals, which aren't counted, often outweigh it.", "The gradient at Pt is what is left of large parts that cancel.", "The gradient at Ir is less sure than the known error says.", "At Pt, Te1, Te2 and Te3, a coarser mesh of k-points may change the gradient by up to a quarter, or by 0.04 × 10²¹ V/m² where it is small.", "The remaining notes are on the crystal's structure and ground state.", "The crystal lies 57 meV per atom above another structure of this formula, one built by analogy with a form of PdPt₂Te₆, in space group P-31m."]}, "run_times": {"this_property": ["r²SCAN+rVV10 single point with electric field gradients (9 atoms, 1,800 k-points): 85 s on 16 vCPUs (Intel Xeon).", "r²SCAN+rVV10 single point with electric field gradients on a coarser k-mesh as a check (9 atoms, 800 k-points): 90 s on 4 vCPUs (Intel Xeon).", "r²SCAN+rVV10 single point (9 atoms, 432 k-points): 23 s on 16 vCPUs (Intel Xeon).", "Together these used 35 vCPU-minutes."]}}